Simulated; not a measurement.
{"formula": "Co3Mn3Sn2O16", "space_group": "Cm", "property": "electric field gradients and quadrupole couplings", "method": {"name": "r²SCAN+U (U = 2.3 eV on Co and 1.7 eV on Mn)", "program": "dft", "known_error": "In our tests on 74 crystals, none a known magnet or with a U, 83 quadrupole couplings lay typically 10% from the measured ones, but small ones can be far off, and in four salts with nearly degenerate d orbitals Fe's Mössbauer splittings were mostly 1.6 to 3 times too large."}, "notes": ["The gradients are for atoms at rest. Vzz is the tensor's principal value of largest size. A coupling is the size of eQVzz/h, for the isotope's tabulated quadrupole moment Q (Stone, IAEA, INDC(NDS)-0833, 2021). A site's number counts its element's sites in the structure's order.", "Spin–orbit coupling is left out, which can move the gradients at and beside Sn. In our tests it moved some heavy elements' by next to nothing, and Bi's in Bi₂Se₃ by over half.", "The gradients are those of the magnetic state, whose order, uneven filling of the orbitals or slight distortion can give a site a gradient or an asymmetry that the structure's symmetry forbids. Where it makes a site's atoms differ, the largest is given. An NQR line leaves out the hyperfine field of that order, which would split it.", "The remaining notes are on the crystal's structure and ground state.", "In our tests on oxides, the gap in r²SCAN with a U missed measured ones by 0.5 eV on average, and was about as often too wide as too narrow.", "r²SCAN+U can choose the wrong magnetic order, or give one to a crystal that really has none."], "caution": "Some of these results are doubtful; see the notes after them.", "structure": {"cell": {"a": 9.789, "b": 5.664, "c": 9.29, "beta": 90.96}, "sites": [["Co", "2a", 0, 0, 0], ["Co", "4b", 0.0834, 0.2509, 0.4992], ["Mn", "2a", 0.335, 0, 0.4955], ["Mn", "4b", 0.2508, 0.2516, 0.9959], ["Sn", "2a", 0.5018, 0, 0.2204], ["Sn", "2a", 0.8351, 0, 0.7184], ["O", "2a", 0.0096, 0, 0.6008], ["O", "2a", 0.1657, 0, 0.3954], ["O", "2a", 0.1659, 0, 0.8952], ["O", "2a", 0.3265, 0, 0.1066], ["O", "2a", 0.5007, 0, 0.603], ["O", "2a", 0.6506, 0, 0.3883], ["O", "2a", 0.6831, 0, 0.8785], ["O", "2a", 0.8337, 0, 0.1027], ["O", "4b", 0.0876, 0.2371, 0.1038], ["O", "4b", 0.2456, 0.2373, 0.6043], ["O", "4b", 0.411, 0.2762, 0.8834], ["O", "4b", 0.4272, 0.2271, 0.382]], "relaxed_in": "r²SCAN+U (U = 2.3 eV on Co and 1.7 eV on Mn)", "starting_structure": "a calculated one from the Alexandria database"}, "values": {"sites": {"Co1": {"Vzz_1e21_V_per_m2": -15.6, "asymmetry": 0.02, "Vzz_axis": "towards a neighbouring O", "isotope": "59Co", "quadrupole_coupling_size_MHz": 158, "highest_NQR_line_MHz": 33.9}, "Co2": {"Vzz_1e21_V_per_m2": -16.9, "asymmetry": 0.12, "Vzz_axis": "towards a neighbouring O", "isotope": "59Co", "quadrupole_coupling_size_MHz": 171, "highest_NQR_line_MHz": 36.7}, "Mn1": {"Vzz_1e21_V_per_m2": -2.77, "asymmetry": 0.21, "isotope": "55Mn", "quadrupole_coupling_size_MHz": 22.1, "highest_NQR_line_MHz": 6.58}, "Mn2": {"Vzz_1e21_V_per_m2": -2.08, "asymmetry": 0.86, "isotope": "55Mn", "quadrupole_coupling_size_MHz": 16.6, "highest_NQR_line_MHz": 4.49}, "Sn1": {"Vzz_1e21_V_per_m2": -6.97, "asymmetry": 0.16}, "Sn2": {"Vzz_1e21_V_per_m2": -6.73, "asymmetry": 0.18}, "O1": {"Vzz_1e21_V_per_m2": -10.9, "asymmetry": 0.24, "isotope": "17O", "quadrupole_coupling_size_MHz": 6.74, "highest_NQR_line_MHz": 2.0}, "O2": {"Vzz_1e21_V_per_m2": -5.16, "asymmetry": 0.41, "isotope": "17O", "quadrupole_coupling_size_MHz": 3.2, "highest_NQR_line_MHz": 0.93}, "O3": {"Vzz_1e21_V_per_m2": -4.44, "asymmetry": 0.61, "isotope": "17O", "quadrupole_coupling_size_MHz": 2.75, "highest_NQR_line_MHz": 0.776}, "O4": {"Vzz_1e21_V_per_m2": -10.2, "asymmetry": 0.45, "isotope": "17O", "quadrupole_coupling_size_MHz": 6.31, "highest_NQR_line_MHz": 1.83}, "O5": {"Vzz_1e21_V_per_m2": -4.54, "asymmetry": 0.43, "isotope": "17O", "quadrupole_coupling_size_MHz": 2.81, "highest_NQR_line_MHz": 0.815}, "O6": {"Vzz_1e21_V_per_m2": -8.75, "asymmetry": 0.19, "isotope": "17O", "quadrupole_coupling_size_MHz": 5.42, "highest_NQR_line_MHz": 1.61}, "O7": {"Vzz_1e21_V_per_m2": -6.85, "asymmetry": 0.02, "isotope": "17O", "quadrupole_coupling_size_MHz": 4.24, "highest_NQR_line_MHz": 1.27}, "O8": {"Vzz_1e21_V_per_m2": -3.93, "asymmetry": 0.93, "isotope": "17O", "quadrupole_coupling_size_MHz": 2.43, "highest_NQR_line_MHz": 0.651}, "O9": {"Vzz_1e21_V_per_m2": -10.2, "asymmetry": 0.52, "isotope": "17O", "quadrupole_coupling_size_MHz": 6.34, "highest_NQR_line_MHz": 1.82}, "O10": {"Vzz_1e21_V_per_m2": -9.69, "asymmetry": 0.54, "isotope": "17O", "quadrupole_coupling_size_MHz": 6.0, "highest_NQR_line_MHz": 1.71}, "O11": {"Vzz_1e21_V_per_m2": -8.11, "asymmetry": 0.67, "isotope": "17O", "quadrupole_coupling_size_MHz": 5.02, "highest_NQR_line_MHz": 1.4}, "O12": {"Vzz_1e21_V_per_m2": -7.5, "asymmetry": 0.7, "isotope": "17O", "quadrupole_coupling_size_MHz": 4.64, "highest_NQR_line_MHz": 1.29}}}, "ground_state": {"method": "r²SCAN+U", "program": "dft", "energy_above_hull_meV_per_atom": 133, "magnetic_order": "antiferromagnetic"}, "notes_on_the_results": {"notes": ["By Löwdin's projections, Co1's d orbitals hold 7.09 electrons, and dxy + dx²−y² − (dxz + dyz)/2 − dz² is −0.56, with z along the axis of Vzz; Co2's d orbitals hold 7.08 electrons, and dxy + dx²−y² − (dxz + dyz)/2 − dz² is −0.58, with z along the axis of Vzz. These counts move charge from anions to cations, so they compare only between sites with like neighbours, and to about 0.03 electron. A positive imbalance makes Vzz more positive, but uneven p orbitals, which aren't counted, often outweigh it.", "Where the asymmetry is near 1, Vzz's sign and axis say little.", "The remaining notes are on the crystal's structure and ground state.", "The electrons with a U may settle in several states, and this is the lowest that a search found in this cell."]}, "run_times": {"this_property": ["r²SCAN+U single point with electric field gradients (48 atoms, 90 k-points, spin-polarised): 5.8 min on 16 vCPUs (AMD EPYC).", "r²SCAN+U single point (48 atoms, 90 k-points, spin-polarised): 6.3 min on 16 vCPUs (AMD EPYC).", "Together these used 3.2 vCPU-hours."]}}